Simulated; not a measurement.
{"formula": "VMoNi6", "space_group": "Pmm2", "property": "electric field gradients and quadrupole couplings", "method": {"name": "r²SCAN", "program": "our DFT code", "known_error": "In our tests on 74 crystals, 83 quadrupole couplings of various elements lay typically 10% from the measured ones, and within 25% four times in five, though small ones can be far off."}, "notes": ["The gradients are for atoms at rest. Vzz is the tensor's principal value of largest size. A coupling is the size of eQVzz/h, for the isotope's tabulated quadrupole moment Q (Stone, IAEA, INDC(NDS)-0833, 2021). A site's number counts its element's sites in the structure's order.", "The gradient at Ni1, Ni2, Ni3 and Ni4 is less sure than the known error says. In our repeats of gradients over 0.3 × 10²¹ V/m² that passed our other checks, our DFT code's and VASP's sizes differed by over a quarter at 17 of 48 sites of Ni and 12 of 44 of Ir, against 4% of all others."], "caution": "Some of these results are doubtful; see the notes after them.", "values": {"sites": {"V": {"Vzz_1e21_V_per_m2": 1.61, "asymmetry": 0.51, "Vzz_axis": "along b (towards a neighbouring Ni)", "isotope": "51V", "quadrupole_coupling_size_MHz": 2.02, "highest_NQR_line_MHz": 0.422}, "Mo": {"Vzz_1e21_V_per_m2": 2.82, "asymmetry": 0.75, "isotope": "95Mo", "quadrupole_coupling_size_MHz": 1.5, "highest_NQR_line_MHz": 0.413}, "Ni1": {"Vzz_1e21_V_per_m2": 3.4, "asymmetry": 0.49, "isotope": "61Ni", "quadrupole_coupling_size_MHz": 13.3, "highest_NQR_line_MHz": 6.92}, "Ni2": {"Vzz_1e21_V_per_m2": 4.82, "asymmetry": 0.44, "isotope": "61Ni", "quadrupole_coupling_size_MHz": 18.9, "highest_NQR_line_MHz": 9.74}, "Ni3": {"Vzz_1e21_V_per_m2": 0.7, "asymmetry": 0.39, "isotope": "61Ni", "quadrupole_coupling_size_MHz": 2.75, "highest_NQR_line_MHz": 1.41}, "Ni4": {"Vzz_1e21_V_per_m2": -0.96, "asymmetry": 0.57, "isotope": "61Ni", "quadrupole_coupling_size_MHz": 3.78, "highest_NQR_line_MHz": 1.99}}}, "structure": {"cell": {"a": 4.137, "b": 4.947, "c": 4.383}, "sites": [["V", "1a", 0, 0, 0], ["Mo", "1d", 0.5, 0.5, 0.3057], ["Ni", "1b", 0, 0.5, 0.9825], ["Ni", "1c", 0.5, 0, 0.3161], ["Ni", "2g", 0, 0.2476, 0.4919], ["Ni", "2h", 0.5, 0.2466, 0.812]], "relaxed_in": "r²SCAN", "starting_structure": "a guess, made by putting other elements into another crystal's structure, and relaxing or resizing it with learned potentials"}, "ground_state": {"method": "r²SCAN", "program": "our DFT code", "energy_above_hull_meV_per_atom": 5, "magnetic_order": "none"}, "notes_on_the_results": {"notes": ["By Löwdin's projections, V's d orbitals hold 3.96 electrons, and dxy + dx²−y² − (dxz + dyz)/2 − dz² is +0.04, with z along the axis of Vzz. These counts move charge from anions to cations, so they compare only between sites with like neighbours, and to about 0.03 electron. A positive imbalance makes Vzz more positive, but uneven p orbitals, which aren't counted, often outweigh it.", "At Mo, Ni1, Ni2, Ni3 and Ni4, a coarser mesh of k-points may change the gradient by up to a quarter, or by 0.04 × 10²¹ V/m² where it is small."]}, "run_times": {"this_property": ["Our DFT code, r²SCAN single point with electric field gradients, 2 runs (8 atoms): 36 s (1,980 k-points) and 72 s (4,368 k-points) on 16 vCPUs (AMD EPYC).", "Our DFT code, r²SCAN single point (8 atoms, 1,008 k-points): 1.8 min on 4 vCPUs (AMD EPYC).", "Together these used 36 vCPU-minutes."]}}